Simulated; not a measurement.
{"formula": "Nb2VO6", "space_group": "P4_2/mnm", "property": "shifts of the vibrations at Γ with pressure", "method": {"name": "harmonic modes at Γ, from force constants by displacements in r²SCAN+U, in cells with 1% less and more volume, with the shape and atoms relaxed, in the same magnetic order", "program": "The DFT code, with our own scripts for the modes and their slopes", "known_error": "We haven't tested a magnet's slopes against measurement, but in 14 insulators without moments, half of 62 measured slopes, all under 10 cm⁻¹ per GPa, were met within 0.4."}, "notes": ["A Grüneisen parameter is −d ln ν/d ln V, and a slope is that times the frequency over the bulk modulus, both at zero pressure and 0 K.", "A line whose frequency is imaginary or zero is given no shift.", "In our tests, two codes' Grüneisen parameters differed by up to 0.15 for lines above 170 cm⁻¹, and mostly by up to 0.4 for those from 90 to 150, and none under 90 was compared. For a line near 90 cm⁻¹ that pressure softens fast, they were −5.9 and −4.4.", "Polar modes are taken at their transverse frequencies.", "The magnetic order lowers the symmetry, and so splits some lines. Their means are given.", "A negative frequency is an imaginary one.", "The remaining notes are on the crystal's structure and ground state.", "In our tests on oxides, the gap in r²SCAN with a U missed measured ones by 0.5 eV on average, and was about as often too wide as too narrow.", "r²SCAN+U can choose the wrong magnetic order, or give one to a crystal that really has none."], "caution": "Some of these results are doubtful; see the notes after them.", "structure": {"cell": {"a": 4.778, "c": 9.104}, "sites": [["Nb", "4e", 0, 0, 0.3302], ["V", "2a", 0, 0, 0], ["O", "4f", 0.3111, 0.3111, 0], ["O", "8j", 0.2966, 0.2966, 0.3259]], "relaxed_in": "r²SCAN+U (U = 1 eV on V)", "starting_structure": "a guess, made by putting other elements into another crystal's structure, and relaxing or resizing it with learned potentials"}, "values": {"highest_mode_slope_cm-1_per_GPa": null, "highest_mode_gruneisen_parameter": null, "least_gruneisen_parameter_of_modes_from_50_cm-1": null, "modes": [{"frequency_cm-1": -63, "symmetry": "Eg", "allowed_in": "Raman", "gruneisen_parameter": null, "slope_cm-1_per_GPa": null, "kinetic_energy_and_motion": "Nb 100%"}, {"frequency_cm-1": 135, "symmetry": "B1g", "allowed_in": "Raman", "gruneisen_parameter": null, "slope_cm-1_per_GPa": null, "kinetic_energy_and_motion": "O 100%"}, {"frequency_cm-1": 150, "symmetry": "B1u", "allowed_in": "neither Raman nor infrared", "gruneisen_parameter": null, "slope_cm-1_per_GPa": null, "kinetic_energy_and_motion": "Nb 71%, V 17%"}, {"frequency_cm-1": 167, "symmetry": "Eu", "allowed_in": "infrared", "gruneisen_parameter": null, "slope_cm-1_per_GPa": null, "kinetic_energy_and_motion": "V 52%, Nb 33%"}, {"frequency_cm-1": 197, "symmetry": "A2u", "allowed_in": "infrared", "gruneisen_parameter": null, "slope_cm-1_per_GPa": null, "kinetic_energy_and_motion": "O 55%, Nb 41%; stretches Nb–O"}, {"frequency_cm-1": 207, "symmetry": "A1u", "allowed_in": "neither Raman nor infrared", "gruneisen_parameter": null, "slope_cm-1_per_GPa": null, "kinetic_energy_and_motion": "O 100%"}, {"frequency_cm-1": 209, "symmetry": "A2g", "allowed_in": "neither Raman nor infrared", "gruneisen_parameter": null, "slope_cm-1_per_GPa": null, "kinetic_energy_and_motion": "O 100%"}, {"frequency_cm-1": 209, "symmetry": "Eu", "allowed_in": "infrared", "gruneisen_parameter": null, "slope_cm-1_per_GPa": null, "kinetic_energy_and_motion": "Nb 44%, O 35%, V 21%"}, {"frequency_cm-1": 217, "symmetry": "Eg", "allowed_in": "Raman", "gruneisen_parameter": null, "slope_cm-1_per_GPa": null, "kinetic_energy_and_motion": "O 94%"}, {"frequency_cm-1": 245, "symmetry": "Eg", "allowed_in": "Raman", "gruneisen_parameter": null, "slope_cm-1_per_GPa": null, "kinetic_energy_and_motion": "Nb 81%, O 19%"}, {"frequency_cm-1": 256, "symmetry": "B1u", "allowed_in": "neither Raman nor infrared", "gruneisen_parameter": null, "slope_cm-1_per_GPa": null, "kinetic_energy_and_motion": "V 73%, Nb 20%"}, {"frequency_cm-1": 266, "symmetry": "B2g", "allowed_in": "Raman", "gruneisen_parameter": null, "slope_cm-1_per_GPa": null, "kinetic_energy_and_motion": "Nb 67%, O 33%"}, {"frequency_cm-1": 272, "symmetry": "Eu", "allowed_in": "infrared", "gruneisen_parameter": null, "slope_cm-1_per_GPa": null, "kinetic_energy_and_motion": "O 55%, V 41%"}, {"frequency_cm-1": 286, "symmetry": "A2u", "allowed_in": "infrared", "gruneisen_parameter": null, "slope_cm-1_per_GPa": null, "kinetic_energy_and_motion": "V 78%, O 18%; stretches V–O"}, {"frequency_cm-1": 302, "symmetry": "Eu", "allowed_in": "infrared", "gruneisen_parameter": null, "slope_cm-1_per_GPa": null, "kinetic_energy_and_motion": "O 78%, V 22%"}, {"frequency_cm-1": 311, "symmetry": "A1g", "allowed_in": "Raman", "gruneisen_parameter": null, "slope_cm-1_per_GPa": null, "kinetic_energy_and_motion": "Nb 92%"}, {"frequency_cm-1": 314, "symmetry": "Eu", "allowed_in": "infrared", "gruneisen_parameter": null, "slope_cm-1_per_GPa": null, "kinetic_energy_and_motion": "V 39%, Nb 37%, O 24%"}, {"frequency_cm-1": 321, "symmetry": "B1g", "allowed_in": "Raman", "gruneisen_parameter": null, "slope_cm-1_per_GPa": null, "kinetic_energy_and_motion": "O 100%"}, {"frequency_cm-1": 374, "symmetry": "B2u", "allowed_in": "neither Raman nor infrared", "gruneisen_parameter": null, "slope_cm-1_per_GPa": null, "kinetic_energy_and_motion": "O 100%"}, {"frequency_cm-1": 386, "symmetry": "Eg", "allowed_in": "Raman", "gruneisen_parameter": null, "slope_cm-1_per_GPa": null, "kinetic_energy_and_motion": "O 96%; stretches Nb–O"}, {"frequency_cm-1": 404, "symmetry": "B1u", "allowed_in": "neither Raman nor infrared", "gruneisen_parameter": null, "slope_cm-1_per_GPa": null, "kinetic_energy_and_motion": "O 87%; stretches V–O and Nb–O"}, {"frequency_cm-1": 409, "symmetry": "A2g", "allowed_in": "neither Raman nor infrared", "gruneisen_parameter": null, "slope_cm-1_per_GPa": null, "kinetic_energy_and_motion": "O 100%"}, {"frequency_cm-1": 437, "symmetry": "Eg", "allowed_in": "Raman", "gruneisen_parameter": null, "slope_cm-1_per_GPa": null, "kinetic_energy_and_motion": "O 90%; stretches V–O and Nb–O"}, {"frequency_cm-1": 440, "symmetry": "Eu", "allowed_in": "infrared", "gruneisen_parameter": null, "slope_cm-1_per_GPa": null, "kinetic_energy_and_motion": "O 86%; stretches V–O"}, {"frequency_cm-1": 449, "symmetry": "A1g", "allowed_in": "Raman", "gruneisen_parameter": null, "slope_cm-1_per_GPa": null, "kinetic_energy_and_motion": "O 94%"}, {"frequency_cm-1": 499, "symmetry": "Eu", "allowed_in": "infrared", "gruneisen_parameter": null, "slope_cm-1_per_GPa": null, "kinetic_energy_and_motion": "O 82%, Nb 16%; stretches Nb–O and V–O"}, {"frequency_cm-1": 501, "symmetry": "B2g", "allowed_in": "Raman", "gruneisen_parameter": null, "slope_cm-1_per_GPa": null, "kinetic_energy_and_motion": "O 79%, Nb 21%; stretches V–O"}, {"frequency_cm-1": 501, "symmetry": "A2u", "allowed_in": "infrared", "gruneisen_parameter": null, "slope_cm-1_per_GPa": null, "kinetic_energy_and_motion": "O 99%; stretches Nb–O and V–O"}, {"frequency_cm-1": 525, "symmetry": "Eg", "allowed_in": "Raman", "gruneisen_parameter": null, "slope_cm-1_per_GPa": null, "kinetic_energy_and_motion": "O 100%; stretches Nb–O"}, {"frequency_cm-1": 531, "symmetry": "B1u", "allowed_in": "neither Raman nor infrared", "gruneisen_parameter": null, "slope_cm-1_per_GPa": null, "kinetic_energy_and_motion": "O 99%; stretches Nb–O"}, {"frequency_cm-1": 539, "symmetry": "Eu", "allowed_in": "infrared", "gruneisen_parameter": null, "slope_cm-1_per_GPa": null, "kinetic_energy_and_motion": "O 95%; stretches Nb–O"}, {"frequency_cm-1": 566, "symmetry": "A1g", "allowed_in": "Raman", "gruneisen_parameter": null, "slope_cm-1_per_GPa": null, "kinetic_energy_and_motion": "O 100%; stretches Nb–O"}, {"frequency_cm-1": 593, "symmetry": "B1u", "allowed_in": "neither Raman nor infrared", "gruneisen_parameter": null, "slope_cm-1_per_GPa": null, "kinetic_energy_and_motion": "O 94%; stretches Nb–O"}, {"frequency_cm-1": 643, "symmetry": "B2g", "allowed_in": "Raman", "gruneisen_parameter": null, "slope_cm-1_per_GPa": null, "kinetic_energy_and_motion": "O 91%; stretches Nb–O and V–O"}, {"frequency_cm-1": 645, "symmetry": "A1g", "allowed_in": "Raman", "gruneisen_parameter": null, "slope_cm-1_per_GPa": null, "kinetic_energy_and_motion": "O 98%; stretches Nb–O and V–O"}, {"frequency_cm-1": 766, "symmetry": "A2u", "allowed_in": "infrared", "gruneisen_parameter": null, "slope_cm-1_per_GPa": null, "kinetic_energy_and_motion": "O 99%; stretches Nb–O"}, {"frequency_cm-1": 793, "symmetry": "B2g", "allowed_in": "Raman", "gruneisen_parameter": null, "slope_cm-1_per_GPa": null, "kinetic_energy_and_motion": "O 97%; stretches Nb–O"}], "bulk_modulus_GPa": 197, "percent_change_of_axes_for_1_percent_of_volume": {"a": 0.37, "c": 0.26}}, "ground_state": {"method": "r²SCAN+U", "program": "dft", "energy_above_hull_meV_per_atom": 0, "magnetic_order": "antiferromagnetic"}, "notes_on_the_results": {"notes": ["An imaginary frequency means that in r²SCAN+U the crystal would distort along that vibration. Moving the atoms along the vibration at 63i cm⁻¹ would lower the space group to P2_1/c or C2/m, or further, depending on how its components are combined.", "No shift counts as a value, since the structure is unstable as calculated.", "Its harmonic spectrum, by frozen waves, has a mode of 68i cm⁻¹ at M, so the crystal may distort at 0 K, and all of this is for the undistorted structure."]}, "run_times": {"this_property": ["r²SCAN+U relaxation in a fixed cell, 6 runs (36 atoms, 90 k-points, spin-polarised): from 35 s (1 step) to 95 s (5 steps) on 16 vCPUs (AMD EPYC), summing to 6.7 min.", "r²SCAN+U finite-difference Γ-point phonons with their ground state, 3 runs (36 atoms, 90 k-points, spin-polarised): 16 to 25 min each on 16 vCPUs (AMD EPYC), summing to 57 min.", "Together these used 17 vCPU-hours."]}}